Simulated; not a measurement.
{"formula": "Na2Zn2Si2O7", "space_group": "Ama2", "property": "electronic permittivity and Born charges", "method": {"name": "HSE06 perturbation theory, with the ions held, on the structure from r²SCAN", "program": "dft", "known_error": "In our tests of HSE06 on 19 crystals without moments, the electronic permittivity was typically 2% from the measured one, and at worst 35% too low."}, "notes": ["The indices and the reflectance, at normal incidence, hold well below the gap and above the vibrations, and the polarisability is by Clausius and Mossotti's relation. A single permittivity is a mean over directions, and the single index and the reflectance follow from the mean electronic permittivity. The principal indices are listed lowest first, and the birefringence is their spread.", "Tensors have x along a and y in the plane of a and b, and a Born tensor is that of the atom at its site's listed position, with a row for each direction of the field. An element's sites are numbered in the structure's order.", "The structure's stability wasn't tested in HSE06.", "The remaining notes are on the crystal's structure and ground state.", "The gap in r²SCAN is typically 20 to 30% too narrow, by our tests."], "values": {"electronic_permittivity": 2.61, "refractive_index": 1.62, "principal_refractive_indices": [1.604, 1.619, 1.626], "birefringence": 0.021, "reflectance_below_the_gap": 0.055, "electronic_polarisability_Å3_per_formula_unit": 13.3, "electronic_permittivity_tensor": [[2.57, 0, 0], [0, 2.62, 0], [0, 0, 2.64]], "born_charges_e": [{"site": "Na1", "mean": 1.08, "tensor": [[0.97, -0.02, 0], [-0.07, 1.15, 0], [0, 0, 1.11]]}, {"site": "Na2", "mean": 1.13, "tensor": [[1.17, 0, 0], [0, 1.11, -0.03], [0, -0.02, 1.12]]}, {"site": "Zn", "mean": 2.01, "tensor": [[1.8, -0.05, 0.05], [-0.06, 2.1, -0.19], [0.03, 0.1, 2.14]]}, {"site": "Si", "mean": 3.01, "tensor": [[3.26, -0.14, 0.03], [0.18, 2.89, 0.45], [-0.2, -0.2, 2.9]]}, {"site": "O1", "mean": -1.83, "tensor": [[-3.0, 0, 0], [0, -1.32, -0.02], [0, 0.12, -1.18]]}, {"site": "O2", "mean": -1.82, "tensor": [[-1.91, -0.32, 0.1], [-0.35, -1.59, 0.29], [0.11, 0.42, -1.96]]}, {"site": "O3", "mean": -1.69, "tensor": [[-1.37, -0.17, -0.27], [-0.17, -1.5, -0.29], [-0.15, -0.16, -2.22]]}, {"site": "O4", "mean": -1.71, "tensor": [[-1.36, 0.35, -0.02], [0.26, -2.38, -0.27], [0.02, -0.15, -1.39]]}]}, "structure": {"cell": {"a": 13.634, "b": 9.2, "c": 5.089}, "sites": [["Na", "4a", 0, 0, 0], ["Na", "4b", 0.25, 0.0361, 0.0139], ["Zn", "8c", 0.0801, 0.2141, 0.5474], ["Si", "8c", 0.1403, 0.3787, 0.0407], ["O", "4b", 0.25, 0.312, 0.1173], ["O", "8c", 0.0625, 0.2636, 0.1735], ["O", "8c", 0.1271, 0.3875, 0.7266], ["O", "8c", 0.1285, 0.036, 0.6785]], "relaxed_in": "r²SCAN", "starting_structure": "a calculated one from the Materials Project"}, "ground_state": {"method": "r²SCAN", "program": "dft", "energy_above_hull_meV_per_atom": 0, "magnetic_order": "none"}, "run_times": {"this_property": ["HSE06 single point (26 atoms, 12 k-points): 11 s on 16 vCPUs (AMD EPYC).", "HSE06 DFPT permittivity and Born charges with their ground state (26 atoms, 12 k-points, further k-points of its own for the field's response): 45 s on 16 vCPUs (AMD EPYC).", "Together these used 15 vCPU-minutes."]}}